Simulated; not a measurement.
{"formula": "KSrMnBr5", "space_group": "C2/c", "property": "orbital make-up of the electronic states", "method": {"name": "r²SCAN+U+rVV10 (U = 1.7 eV on Mn), with Löwdin's projections of the states", "program": "our DFT code", "known_error": "In our tests on eleven compounds of Cr to Ni, VASP's U, which acts on other orbitals than our DFT code's, gave the d states 1 to 9 points more of the valence edge, in one made the lowest empty state another band's, and moved the d states' centre up by up to 0.4 eV and the anion's p down by up to 0.6 in the five where those were compared, while another choice of orbitals often changes a share by 10 to 60% of itself."}, "notes": ["Our DFT code projects the states on free atoms' orbitals, made orthogonal by Löwdin's method, and our own script averages over energy, so counts and shares are approximate.", "A shell's centre is the mean energy of the middle 80% of its filled states, over all its element's atoms, and its marks are the means around their 10% and 90% points. Its count includes its share of the bonds, so a formally empty shell has one too.", "Energies are from the valence-band top, and states are counted down to −12 eV, or −17 for K 3p and Br 4p. A shell may have gaps between its marks, so its centre is a mean and needn't be a level. Weight in a distant band can pull a mark far out, and the centre too.", "The U lowers the filled states of the shell that it acts on and raises the empty ones, so these figures depend on its size.", "The shares of the highest filled and the lowest empty state are means over any states that are degenerate with them. Those within 0.3 eV can differ, since a flatter band nearby can outweigh that state.", "The empty d shell of Sr is projected on for the shares, and not for the counts.", "The d shell of Sr is wide enough to take in part of the neighbours' states, so its weight in the filled states can be too high.", "These states are calculated without spin–orbit coupling, which would split Br 4p.", "The remaining notes are on the crystal's structure and ground state.", "In our tests on five chlorides and bromides, the gap in r²SCAN with a U was up to 1.5 eV too narrow.", "r²SCAN+U+rVV10 can choose the wrong magnetic order, or give one to a crystal that really has none."], "caution": "Some of these results are doubtful; see the notes after them.", "values": {"filled_shells": {"K 3p": {"electrons_per_atom": 6.0, "centre_eV": -12.12, "lower_mark_eV": -12.2, "upper_mark_eV": -12.1}, "Mn 3d": {"electrons_per_atom": 5.2, "centre_eV": -2.8, "lower_mark_eV": -3.5, "upper_mark_eV": -0.6}, "Br 4p": {"electrons_per_atom": 5.7, "centre_eV": -1.29, "lower_mark_eV": -2.6, "upper_mark_eV": -0.4}}, "shares_within_0.3_eV_of_the_valence_band_top_percent": {"Br 4p": 83, "Mn 3d": 15, "Sr 4d": 1, "the rest": 1}, "shares_within_0.3_eV_of_the_conduction_band_bottom_percent": {"Br 4p": 6, "Mn 3d": 6, "Sr 4d": 3, "the rest": 85}, "shares_of_the_highest_filled_state_percent": {"Br 4p": 85, "Mn 3d": 14, "the rest": 1}, "shares_of_the_lowest_empty_state_percent": {"Br 4p": 4, "Sr 4d": 2, "the rest": 94}, "other_spins_edge_below_the_valence_band_top_eV": 0.3, "other_spins_edge_above_the_conduction_band_bottom_eV": 0.32, "top_and_bottom_have_opposite_spins": false}, "structure": {"cell": {"a": 9.45, "b": 12.79, "c": 10.339, "beta": 112.25}, "sites": [["K", "4e", 0, 0.3571, 0.25], ["Sr", "4a", 0, 0, 0], ["Mn", "4e", 0, 0.6817, 0.25], ["Br", "4e", 0, 0.1075, 0.25], ["Br", "8f", 0.1387, 0.2075, 0.6361], ["Br", "8f", 0.1678, 0.4344, 0.9466]], "relaxed_in": "r²SCAN+U+rVV10 (U = 1.7 eV on Mn)", "starting_structure": "a calculated one from the Alexandria database"}, "ground_state": {"method": "r²SCAN+U+rVV10", "program": "our DFT code", "energy_above_hull_meV_per_atom": 80, "magnetic_order": "ferromagnetic", "kind_of_order_is_decided_in_this_method": false}, "notes_on_the_results": {"notes": ["The highest energy at which K 3p holds most of the states is −11.99 eV, and the next band begins 8.40 eV above that.", "The rest of the states lies in shells that aren't named, such as most elements' outer s, or in no orbital, as between the atoms. At the conduction-band bottom it is so large that the named shells are a poor description. Most metals' empty p shells aren't projected on, so their neighbours' counts and shares take in part of that weight.", "The remaining notes are on the crystal's structure and ground state.", "The magnetic order is undecided, since the lowest states are too close to rank with confidence.", "The gap depends on the order: in r²SCAN+U+rVV10 and on the same k-points, another state, with opposed spins and no net moment, has a gap that is 0.26 eV wider."]}, "run_times": {"this_property": ["Our DFT code, r²SCAN+U+rVV10 single point with density of states, 2 runs (16 atoms, 48 k-points, 384-point k-mesh for the density of states, spin-polarised): 2.0 to 2.8 min each on 16 vCPUs (Intel Xeon).", "Of these, the runs added for the analysis of the shells (methods run: r²SCAN+U+rVV10) used 32 vCPU-minutes.", "Of these, the runs added for the analysis of the band edges (methods run: r²SCAN+U+rVV10) used 45 vCPU-minutes.", "A calculation may also rest on runs that weren't added for it."]}}